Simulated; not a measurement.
{"formula": "Ca2NiIr4P3", "space_group": "P-4m2", "property": "relaxed structure and formation energy", "method": {"name": "r²SCAN", "program": "our DFT code", "known_error": "On magnetic metals in our tests, it missed measured formation enthalpies by 0.08 eV per atom and volumes by 2% on average. Its competing phases and elements may have used any of our builds. Put on one zero, their energies agreed within 0.13 meV per atom in nine of ten, but about one magnetic run in fifty ended in another state."}, "notes": ["A learned potential took the relaxation's first steps, and DFT finished it. No distortion of lower symmetry was looked for, except any that an order of spins or orbitals brings, so the crystal may be unstable against one.", "The values with spin–orbit coupling rest on a further run, with no atom moved and the spins started along c. All the others leave it out. In our tests on six compounds, our DFT code and VASP differed by 0.01 eV per atom on average in the coupling's effect on the formation energy.", "The hull is built from a list of measured and predicted phases of these elements, in the same method. Most of those were relaxed by a learned potential and then loosely by DFT, which in a few left the potential's cell as it was.", "In our tests the cohesive energies of 22 transition metals missed by 0.4 eV per atom on average, and a compound carries its elements' errors in proportion.", "The states at the Fermi level are averaged over about 0.1 eV.", "A label such as Ir1 counts that element's sites, in the structure's order.", "Our list of phases has no other structure of this formula, so none was compared.", "r²SCAN can give a metal moments that are too large, or that the real one lacks, and can choose the wrong order."], "structure": {"cell": {"a": 4.066, "c": 9.645}, "sites": [["Ca", "2g", 0, 0.5, 0.2419], ["Ni", "1a", 0, 0, 0], ["Ir", "1c", 0.5, 0.5, 0.5], ["Ir", "1d", 0, 0, 0.5], ["Ir", "2g", 0, 0.5, 0.8707], ["P", "1b", 0.5, 0.5, 0], ["P", "2g", 0, 0.5, 0.6371]], "relaxed_in": "r²SCAN", "before_relaxation": {"source": "a calculated one from the Alexandria database", "space_group": "P-4m2", "cell": {"a": 4.089, "c": 9.754}, "sites": [["Ca", "2g", 0, 0.5, 0.2418], ["Ni", "1a", 0, 0, 0], ["Ir", "1c", 0.5, 0.5, 0.5], ["Ir", "1d", 0, 0, 0.5], ["Ir", "2g", 0, 0.5, 0.8701], ["P", "1b", 0.5, 0.5, 0], ["P", "2g", 0, 0.5, 0.6368]]}}, "values": {"formation_energy_eV_per_atom": -0.819, "energy_above_hull_meV_per_atom": 46, "cohesive_energy_eV_per_atom": 5.57, "band_gap_eV": 0.0, "states_at_fermi_level_per_eV_per_atom": 0.5, "unenhanced_sommerfeld_coefficient_mJ_per_K2_per_mol_of_atoms": 1.19, "density_g_per_cm3": 10.42, "volume_Å3_per_atom": 15.94, "magnetic_order": "antiferromagnetic", "kind_of_order_is_decided_in_this_method": true, "net_moment_μB_per_formula_unit": 0.0, "formation_energy_with_spin_orbit_eV_per_atom": -0.804, "band_gap_with_spin_orbit_eV": 0.0, "states_at_fermi_level_with_spin_orbit_per_eV_per_atom": 0.51, "dimensions_of_bonding": 3, "is_polar": false, "nearest_neighbours_Å": {"Ir–P": 2.25, "Ni–Ir": 2.38, "Ca–Ir": 3.07}, "neighbours": {"Ca": "8 Ir (4 at 3.07 and 4 at 3.21 Å), 2 Ni at 3.09 Å and 6 P (2 at 3.09 and 4 at 3.10 Å) [CaP₆ trigonal prism]", "Ni": "4 Ir at 2.38 Å, 4 P at 2.87 Å and 4 Ca at 3.09 Å", "Ir1 and Ir2": "4 P at 2.43 Å, 4 Ir at 2.87 Å and 4 Ca at 3.21 Å [IrP₄ tetrahedron, angles 107 to 114°]", "Ir3": "3 P (1 at 2.25 and 2 at 2.38 Å), 2 Ni at 2.38 Å and 4 Ca at 3.07 Å", "P1": "4 Ir at 2.38 Å, 4 Ni at 2.87 Å and 4 Ca at 3.09 Å [distorted PIr₄Ni₄Ca₄ cuboctahedron]", "P2": "5 Ir (1 at 2.25 and 4 at 2.43 Å) and 4 Ca at 3.10 Å"}, "lowest_mixture_of_other_formulas": [{"formula": "Ca4Ir8P7", "space_group": "P2_1/m", "share_of_atoms": 0.597, "formation_energy_eV_per_atom": -1.003, "structure_is_from": "the Materials Project"}, {"formula": "CaIrP", "space_group": "P2_13", "share_of_atoms": 0.206, "formation_energy_eV_per_atom": -1.132, "structure_is_by_analogy": true}, {"formula": "NiIr", "space_group": "I4_1/amd", "share_of_atoms": 0.16, "formation_energy_eV_per_atom": -0.021, "structure_is_from": "Alexandria"}, {"formula": "Ca2Ni7P4", "space_group": "Pmn2_1", "share_of_atoms": 0.037, "formation_energy_eV_per_atom": -0.793, "structure_is_from": "the Materials Project"}], "energy_above_that_mixture_meV_per_atom": 46}, "notes_on_the_results": {"notes": ["Through its 6 P, Ca shares faces with 2 Ca, edges with 2 Ca, 2 Ni and 9 Ir, and corners with 8 Ca (Ca–P–Ca 125 to 136°), 4 Ni and 10 Ir. Through its 4 P, Ni shares edges with 4 Ca, 4 Ni and 4 Ir, and corners with 8 Ca, 4 Ni (Ni–P–Ni 180°) and 8 Ir. Through their 4 P, Ir1 and Ir2 each share edges with 4 Ca and 4 Ir, and corners with 8 Ca and 8 Ir (Ir–P–Ir 114 to 123°). Through its 3 P, Ir3 shares edges with 5 Ca and 2 Ni, and corners with 2 Ca, 4 Ni and 10 Ir (Ir–P–Ir 106 to 123°).", "The formation energy is relative to fcc Ca, ferromagnetic fcc Ni, fcc Ir and black P (measured enthalpies usually start from red P or else from white P, which lies higher)."]}, "run_times": {"relaxation_and_ground_state": ["The learned potential PET-OMat, first guess at the structure, which DFT may not use (10 atoms): 11 s on 4 vCPUs (AMD EPYC).", "Our DFT code, r²SCAN single point, 7 runs: from 12 s (10 atoms, 196 k-points, light settings) to 51 s (20 atoms, 98 k-points, spin-polarised, light settings) on 4 vCPUs (AMD EPYC), summing to 2.9 min.", "Our DFT code, r²SCAN single point, 5 runs (spin-polarised): from 19 s (10 atoms, 576 k-points) to 74 s (40 atoms, 54 k-points, light settings) on 16 vCPUs (AMD EPYC), summing to 3.1 min.", "Our DFT code, r²SCAN relaxation, 2 runs (spin-polarised): 20 s (10 atoms, 256 k-points, 6 steps) and 49 s (20 atoms, 288 k-points, 3 steps) on 16 vCPUs (AMD EPYC).", "Our DFT code, r²SCAN single point, 2 runs (20 atoms, spin-polarised, light settings): 79 s (100 k-points) and 88 s (108 k-points) on 4 vCPUs (AMD EPYC).", "Our DFT code, r²SCAN single point with band energies (20 atoms, 288 k-points, bands at 96 k-points, spin-polarised): 77 s on 16 vCPUs (AMD EPYC).", "Our DFT code, r²SCAN single point with density of states (20 atoms, 50 k-points, 400-point k-mesh for the density of states, spin-polarised): 38 s on 16 vCPUs (AMD EPYC).", "Our DFT code, r²SCAN+SOC single point with density of states (20 atoms, 50 k-points, 400-point k-mesh for the density of states): 69 s on 16 vCPUs (AMD EPYC).", "Together these used 2.3 vCPU-hours."]}}